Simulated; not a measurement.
{"formula": "Mn", "space_group": "Im-3m", "property": "optical response and colour of a metal", "method": {"name": "r²SCAN", "program": "dft", "known_error": "In our tests on 21 metals, its reflectance near 633 nm missed the measured one by 4 percentage points in the median, but by 19 to 28 in copper, TiN and AuAl₂, and in an earlier test by 38 in VN."}, "notes": ["The spectrum is that of independent particles, without local fields or spin–orbit coupling. The free electrons' damping isn't calculated, but taken as 0.1 eV. The transitions between bands are smeared by 0.1 eV, and their lifetimes, which would smooth peaks and dips, are left out.", "A reflectance is a flat surface's at normal incidence, and the colour is that of its mirror reflection in daylight. They and ε are means over polarisations. The film is free-standing and has that mean ε, and the sunlight is AM1.5G. The sphere is far smaller than the wavelength, and a value for a range is a mean over photon energy. The dip is the lowest clear local minimum from 390 to 750 nm, and its place is only rough.", "These are the figures of the magnetic order that is given, and can change much with that order. The plasma energy and colour can be far off if the moments are false.", "The lowest plasmon is taken as the first energy at which ε₁ rises through zero with an ε₂ under 2, or under 5 if that zero is sharp. The strongest peak of energy loss can lie far higher.", "The remaining notes are on the crystal's structure and ground state.", "r²SCAN can give a metal moments that are too large, or that the real one lacks, and can choose the wrong order.", "r²SCAN's large moments on Mn made several metals' volumes over 5% too large in our tests."], "structure": {"cell": {"a": 3.102}, "sites": [["Mn", "2a", 0, 0, 0]], "relaxed_in": "r²SCAN", "starting_structure": "a calculated one from the Alexandria database"}, "values": {"unscreened_plasma_energy_of_free_electrons_eV": 5.94, "lowest_plasmon_eV": 6.32, "interband_onset_eV": null, "reflectance_percent": {"450 nm": 30, "550 nm": 36, "633 nm": 33, "650 nm": 32}, "permittivity_at_633_nm": {"ε1": 3.5, "ε2": 8.0}, "dip_in_reflectance": {"wavelength_nm": 400, "reflectance_percent": 29}, "interband_ε2": {"0.5 eV": 9.4, "0.75 eV": 4.7, "1 eV": 2.8, "1.25 eV": 4.4, "1.5 eV": 5.1, "2 eV": 8.1, "3 eV": 6.6, "5 eV": 10}, "colour_CIELAB": {"L*": 66, "a*": -4, "b*": 6, "C*": 7}, "sunlight_absorbed_by_an_opaque_piece_percent": 47, "daylight_through_a_10_nm_film_percent": 44, "absorption_of_a_small_sphere_in_water_um2_per_um3": {"400 to 700 nm": 18, "700 to 1350 nm": 14}, "mean_interband_ε2_from_800_to_2500_nm": 4.7}, "ground_state": {"method": "r²SCAN", "program": "dft", "energy_above_hull_meV_per_atom": 0, "magnetic_order": "antiferromagnetic"}, "notes_on_the_results": {"notes": ["The mean ε₁ first rises through zero at 1.70 eV, but with an ε₂ of 6.2 that is too damped to count as a plasmon. The lowest zero that is sharp, or has little loss, is the plasmon at 6.32 eV.", "Up to 8 eV, the mean ε₂ of the transitions between bands has local peaks of 9.1 at 2.2 eV, 22 at 4.0 eV and 6.7 at 7.1 eV. It is already over 1 at 0.3 eV, the lowest energy that is looked at, so no onset is given. A clear window, in which it stays under 1 just above the plasmon, is looked for only where the plasmon lies under 5 eV.", "Between 0.5 and 5 eV, a small sphere of it in water absorbs with its most prominent peak at 1.55 eV, where its cross-section for each volume is 27 μm² per μm³ and ε is −2.9 + 6.1i. By 5 eV that cross-section has risen further, to 51. The sphere's plasmon needs ε₁ near −3.5 and a small ε₂.", "The remaining notes are on the crystal's structure and ground state.", "The crystal's relaxation began in space group I4/mmm with 1 atom in the primitive cell, and ended within 0.03 Å of the higher symmetry of space group Im-3m."]}, "run_times": {"this_property": ["r²SCAN single point with independent-particle optics (2 atoms, 6,750 k-points, 36 bands, k·p interpolation between the k-points, spin-polarised): 43 s on 4 vCPUs (Intel Xeon)."]}}